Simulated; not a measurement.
{"formula": "Ag5AuZn6", "space_group": "Cmmm", "property": "electric field gradients and quadrupole couplings", "method": {"name": "r²SCAN", "program": "dft", "known_error": "In our tests on 74 crystals, 83 quadrupole couplings of various elements lay typically 10% from the measured ones, and within 25% four times in five, though small ones can be far off."}, "notes": ["Spin–orbit coupling is left out, which can move the gradients at and beside Au. In our tests it moved some heavy elements' by next to nothing, and Bi's in Bi₂Se₃ by over half."], "caution": "Some of these results are doubtful; see the notes after them.", "structure": {"cell": {"a": 4.368, "b": 13.113, "c": 6.499}, "sites": [["Ag", "2a", 0, 0, 0], ["Ag", "4i", 0, 0.3334, 0], ["Ag", "4j", 0, 0.3296, 0.5], ["Au", "2d", 0, 0, 0.5], ["Zn", "4l", 0, 0.5, 0.2545], ["Zn", "8n", 0, 0.1651, 0.2494]], "relaxed_in": "r²SCAN", "starting_structure": "a calculated one from the Alexandria database"}, "values": {"sites": null}, "ground_state": {"method": "r²SCAN", "program": "dft", "energy_above_hull_meV_per_atom": 15, "magnetic_order": "none"}, "notes_on_the_results": {"notes": ["The gradients are for atoms at rest. Vzz is the tensor's principal value of largest size, in 10²¹ V/m², and η its asymmetry. C_Q is the size of eQVzz/h, for ¹⁹⁷Au, which has spin 3/2 and Q = +547 mb (Stone, IAEA, INDC(NDS)-0833, 2021). A site's number counts its element's sites in the structure's order. None is given as a value, since a gradient at Au didn't settle.", "The gradient at Au didn't settle, since its Vzz of about +2.65 changes by 0.79 on a coarser mesh of k-points.", "Vzz at other sites: Ag1 +1.80, Ag2 +0.90, Ag3 +1.16, Zn1 −0.97, Zn2 −0.54. Vzz at Ag3 and Zn2 is unsure, since it changes much with the k-points.", "At another element's site that isn't called unsure, a coarser mesh of k-points may change the gradient by up to a quarter, or by 0.04 × 10²¹ V/m² where it is small."]}, "run_times": {"this_property": ["r²SCAN single point with electric field gradients (12 atoms, 1,050 k-points, 800 eV cutoff): 2.0 min on 16 vCPUs (Intel Xeon).", "r²SCAN single point with electric field gradients (12 atoms, 480 k-points, 800 eV cutoff): 3.3 min on 4 vCPUs (Intel Xeon).", "Together these used 45 vCPU-minutes."]}}